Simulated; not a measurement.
{"formula": "BeAl2O4", "space_group": "Pnma", "property": "the formation energy and the cohesive energy", "method": {"name": "the RPA on formation and cohesion, starting from the crystal as relaxed in r²SCAN", "program": "VASP 6.6.1", "as_run": ["VASP calculated the energy by the RPA, with exact exchange, on r²SCAN's orbitals, for the structure that r²SCAN relaxed, and moved no atom."], "by_quantity": ["formation energy, cohesive energy: RPA"], "in_general": "Exact exchange plus correlation in the random-phase approximation (RPA), on r²SCAN's orbitals, for the relaxed crystal, its elements and most free atoms, without vibrations. It takes metals and magnets. In our tests it missed 41 measured formation enthalpies by 0.05 eV per atom on average, and r²SCAN by 0.07. Twelve light insulators' cohesive energies were 0.1 to 0.4 eV per atom below the measurements in Goldzak et al. (2022). VASP gives the exchange and correlation energies. In a second check, our DFT code repeats them for the crystal and most elements, but no free atom. Our own scripts combine and extrapolate runs with several cutoffs, k-meshes, boxes and frozen cores.", "caveats": ["In our tests the RPA bound most nonmagnetic oxides and fluorides too weakly, usually by under 0.1 eV per atom, and at worst by about 0.2.", "The error is judged from the changes with the k-mesh and from tests against a second program. The cohesive energy's error also has an allowance for the free atoms, which is largest, and partly a guess, for an open d shell. Both errors leave out the RPA's own error.", "The RPA's orbitals, r²SCAN's and not PBEsol's, were chosen here partly because they matched measured energies and volumes slightly better, in tests that may have included this crystal."]}, "notes": ["VASP calculated the energy by the RPA, with exact exchange, on r²SCAN's orbitals, for the structure that r²SCAN relaxed, and moved no atom.", "The error is judged from the changes with the k-mesh and from tests against a second program. The cohesive energy's error also has an allowance for the free atoms, which is largest, and partly a guess, for an open d shell. Both errors leave out the RPA's own error. Between two forms of one formula the elements cancel, which usually leaves an error of 0.01 to 0.025 eV per atom. The calculations went as far as 18 k-points for BeAl₂O₄."], "structure": {"cell": {"a": 9.403, "b": 5.473, "c": 4.422}, "sites": [["Be", "4c", 0.0925, 0.25, 0.4328], ["Al", "4a", 0, 0, 0], ["Al", "4c", 0.2726, 0.25, 0.9949], ["O", "4c", 0.0903, 0.25, 0.7868], ["O", "4c", 0.4333, 0.25, 0.241], ["O", "8d", 0.1632, 0.0157, 0.2568]], "relaxed_in": "r²SCAN", "starting_structure": "a measured one from the Crystallography Open Database"}, "values": {"formation_energy_by_the_RPA_in_eV_per_atom": -3.33, "cohesive_energy_by_the_RPA_in_eV_per_atom": 6.11}, "notes_on_the_results": {"notes": ["Formation energy by the RPA: −3.33 ± 0.03 eV per atom, from hcp Be (space group P6_3/mmc), fcc Al (space group Fm-3m) and O₂ molecules, whose energies were found beforehand. Solid Be and Al are as r²SCAN+rVV10 relaxed them.", "r²SCAN itself gives a formation energy of −3.232 eV per atom. In our tests the RPA bound most nonmagnetic oxides and fluorides too weakly, usually by under 0.1 eV per atom, and at worst by about 0.2.", "Cohesive energy by the RPA: 6.11 ± 0.05 eV per atom, from free atoms, without zero-point motion. For comparison, it gives 3.19 for hcp Be, 3.22 for fcc Al and 2.46 for O₂ molecules, in eV per atom.", "r²SCAN itself gives a cohesive energy of 6.42 eV per atom. On the same structure as the RPA, exact exchange alone gives 4.5 eV per atom."], "on_the_method": {"uncertainty_of_the_calculation": {"formation energy": "0.03 eV per atom", "cohesive energy": "0.05 eV per atom"}}}, "run_times": {"this_calculation": ["Choice of k-meshes: 1 s on 4 vCPUs (AMD EPYC).", "VASP, r²SCAN ground state, 4 runs (28 atoms): from 43 s (4 k-points) to 14 min (432 k-points) on 16 vCPUs, summing to 17 min.", "VASP, RPA@r²SCAN total energy with its ground state (28 atoms, 4 k-points, 640 eV cutoff, all bands, 427 eV response cutoff): 4.3 h on 32 vCPUs (AMD EPYC).", "VASP, EXX@r²SCAN energy with its ground state, 2 runs (28 atoms, 6 k-points): 83 s to 12 min each on 16 vCPUs.", "VASP, RPA@r²SCAN total energy at reduced cutoffs with its ground state, 2 runs (28 atoms, 480 eV cutoff, bands to 220 eV, 150 eV response cutoff): 6.2 min (4 k-points) and 8.2 min (6 k-points) on 16 vCPUs (AMD EPYC).", "VASP, RPA@r²SCAN total energy at reduced cutoffs with its ground state (28 atoms, 18 k-points, 480 eV cutoff, bands to 220 eV, 150 eV response cutoff): 27 min on 32 vCPUs (Intel Xeon).", "Together these used 164 vCPU-hours."]}}